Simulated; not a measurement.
{"step": "O–H → H on another O, sought towards the channel's middle, in a cell of charge +1", "site": "one of the stack's own O atoms", "place": "5.1 Å into the amorphous Al₂O₃ from interface 2, amorphous InGaZnO₄ over amorphous Al₂O₃", "stack": "amorphous Al₂O₃ on amorphous InGaZnO₄", "series": ["a proton's hop in amorphous Al₂O₃, towards the channel's middle, in a stack of amorphous Al₂O₃ on amorphous InGaZnO₄, by its depth at interface 2, amorphous InGaZnO₄ over amorphous Al₂O₃"], "model": "The clean cell has 270 atoms and is 11.0 × 11.0 Å in the plane. It repeats 14 Å of amorphous InGaZnO₄ and 11 Å of amorphous Al₂O₃, with no vacuum. The periodic stack has 14 Å of amorphous InGaZnO₄ and 11 Å of amorphous Al₂O₃, with two abrupt interfaces and no hydrogen. Both glasses were melted and quenched together, with walls to keep their cations from mixing, on the learned potential NEP89, and then annealed on the learned potential PET-MAD, while a restraint kept the layers from polarising along the normal. This one was chosen from 8 that r²SCAN relaxed, by their energies, gaps, built-in fields and odd coordinations. r²SCAN aged it by keeping whichever of 630 local disturbances lowered it, and relaxed its atoms and its period at a fixed area. The disorder of so small a cell leaves a built-in field of about 0.4 V/nm in the amorphous InGaZnO₄, in r²SCAN. It is one model of many possible local structures.", "method": "Plane-wave PAW DFT in our DFT code, with waves that fade out about a cutoff of 510 eV and end at 561, the one k-point (¼, ¼, ¼) and 0.01 eV of Gaussian smearing. A model of springs sketched routes for this step, with its possible partners and the sides from which they meet. A learned potential followed those, and proposed 3 routes. The meta-GGA r²SCAN took a single point at each one's top, and relaxed the ends of the lowest 1, with all atoms free in a fixed lattice. It ran a climbing-image nudged elastic band of five inner images on 1 of them. The screened hybrid HSE06 then relaxed that route's ends and band again. The values in the double range-separated hybrid HISS are single points on HSE06's structures. A charge's periodic images are removed by this study's own solution of Komsa and Pasquarello's model for layered dielectrics. A band edge is the bulk's in the same functional, lined up by the potential in its layer. Every functional's start, top and end were solved with a search for lower electronic states. This is one step at one site of one model, and another mechanism can be lower. The energies have no vibrations, tunnelling or temperature.", "known_errors": "Against 10 measured activation energies of H₂'s reaction with dangling bonds and of the H's loss, with zero-point terms, HSE06 was 0.35 eV off on average (16% of their size). That missed our marks, but beat predicting no change between like cases. The others' mean misses were: HISS 0.36 eV (17%), r²SCAN 0.39 eV (18%). At the Si and Ge of a channel, its barriers counted from H₂ in the gas were on average 0.33 eV too low (21%), and its energies to free an H atom 0.48 eV too high (18%). Some of the measured barriers count from H₂ dissolved in the oxide, which could move that first error by 0.1 eV (6%) either way. Those are all in Si, SiGe, SiC or SiO₂, and no other material's, passivant's or step's energy was checked. In 162 cases drawn at random, a wider search from another seed found a top over 0.1 eV lower in r²SCAN for 11, by up to 1.05 eV (65% of its barrier). In 124 cases, VASP's r²SCAN barrier on the same structures differed by 0.01 eV on average (0.9%).", "conventions": "The reaction energy is the end's less the start's. Each is this route's own local minimum, with the reactants or the products side by side, and their lowest form can lie well under it. Atoms keep their numbers in the clean stack, but for added ones and the site's own H, which follow those, and z runs across the layers. Each near atom is given in one periodic image, so a bond may cross the cell's edge. An IAO charge is an atom's charge in our DFT code's intrinsic atomic orbitals. This thin cell's gap is wider than the bulk's, so it can hold a carrier on atoms that it would leave in a thick layer.", "bonds_in_HSE06": {"broken": ["Ga9–O97", "Al146–O213", "Al165–O251", "Al167–O200", "O234–H271"], "formed": ["Ga9–O96", "Al184–O200", "O251–H271"]}, "barrier_eV": {"HSE06": 0.21, "HISS": 0.19, "r²SCAN": 0.23}, "reverse_barrier_eV": {"HSE06": 1.12, "HISS": 1.2, "r²SCAN": 1.08}, "reaction_energy_eV": {"HSE06": -0.91, "HISS": -1.02, "r²SCAN": -0.85}, "agreement_of_the_functionals": {"spread_of_the_barrier": "0.04 eV, or 19% of HSE06's barrier", "all_give_the_reaction_energy_one_sign": true}, "paths": {"HSE06": {"distance_along_it_angstrom": [0.0, 0.64, 1.27, 1.93, 2.5, 3.19, 3.8], "uncorrected_energy_eV": [0.0, 0.11, 0.19, 0.23, -0.45, -0.78, -0.87], "lengths_angstrom": {"Ga9–O96": [2.67, 2.28, 2.13, 2.08, 2.06, 2.06, 2.07], "Ga9–O97": [2.06, 2.4, 2.68, 2.85, 2.89, 2.84, 2.79], "Al146–O213": [2.16, 2.27, 2.41, 2.59, 2.6, 2.6, 2.61], "Al165–O251": [2.02, 2.24, 2.72, 3.05, 3.04, 2.86, 2.78], "Al167–O200": [1.99, 2.03, 2.24, 2.59, 2.67, 2.68, 2.66], "Al184–O200": [2.65, 2.6, 2.41, 2.12, 2.09, 2.09, 2.09], "O234–H271": [0.97, 0.97, 0.99, 1.13, 1.8, 2.41, 2.9], "O251–H271": [2.63, 2.37, 1.94, 1.41, 0.99, 0.97, 0.97]}}, "r²SCAN": {"distance_along_it_angstrom": [0.0, 0.59, 1.26, 1.81, 2.36, 3.05, 3.68], "uncorrected_energy_eV": [0.0, 0.11, 0.22, 0.25, -0.37, -0.72, -0.82], "lengths_angstrom": {"Ga9–O96": [2.66, 2.36, 2.18, 2.11, 2.1, 2.09, 2.11], "Ga9–O97": [2.06, 2.32, 2.61, 2.79, 2.84, 2.79, 2.72], "Al146–O213": [2.14, 2.27, 2.43, 2.58, 2.59, 2.6, 2.6], "Al165–O251": [2.01, 2.24, 2.72, 3.02, 3.04, 2.85, 2.76], "Al167–O200": [1.99, 2.06, 2.38, 2.6, 2.68, 2.69, 2.67], "Al184–O200": [2.66, 2.58, 2.3, 2.12, 2.09, 2.09, 2.09], "O234–H271": [0.98, 0.98, 1.0, 1.13, 1.77, 2.39, 2.9], "O251–H271": [2.61, 2.34, 1.91, 1.43, 1.0, 0.97, 0.97]}}}, "hydrogen's_vibrations_in_r²SCAN": {"moving_atoms_with_all_others_held": ["H271"], "harmonic_modes_per_cm": {"start": [728, 1099, 3471], "top": [742, 1397, 1491], "end": [510, 914, 3559]}, "note": "The top's unstable mode needs atoms that are held here, so it isn't among these, and the top's zero-point term keeps a mode too many.", "zero_point_energy_to_add_eV": {"barrier": {"H": -0.103, "D": -0.073}, "reverse_barrier": {"H": -0.084, "D": -0.059}, "reaction_energy": {"H": -0.019, "D": -0.014}}}, "rates": {"about": "Estimates as (kT/h) exp(−barrier/kT), with any zero-point term above, and with no entropy or tunnelling. They are for atoms that already lie as at that end, so the supply of a reactant isn't in them. A barrier under 0.15 eV has none, nor has a path with no top between its ends, or an end that is held or that lies over a dip. The isotope ratio is from the harmonic partition functions of the modes above. An error of 0.1 eV is a factor of 18 at 125 °C, and of 6 at 400 °C.", "reverse at 125 °C": {"log10_per_second": {"HSE06": -0.2, "HISS": -1.2, "r²SCAN": 0.3}, "spread_in_decades": 1.5, "rate_over_that_with_D_for_every_moving_H": 2.2}, "reverse at 400 °C": {"log10_per_second": {"HSE06": 5.4, "HISS": 4.8, "r²SCAN": 5.7}, "spread_in_decades": 0.9, "rate_over_that_with_D_for_every_moving_H": 1.6}}, "electrons_in_HSE06": {"gap of amorphous InGaZnO₄, eV": 2.62, "start": {"iao_charges": {"H271": 0.41, "O234": -0.71, "O251": -0.89}}, "top": {"iao_charges": {"H271": 0.38, "O234": -0.78, "O251": -0.89}}, "end": {"iao_charges": {"H271": 0.42, "O234": -0.91, "O251": -0.77}}}, "ends_in_HSE06": {"start": [{"atom": "H271", "bonds_angstrom": {"O234": 0.971}}, {"atom": "O234", "bonds_angstrom": {"H271": 0.971, "Al150": 1.887, "Al158": 1.907, "Al167": 1.984}, "bond_angles_degrees": [85.1, 92.2, 109.1, 112.9, 124.6, 132.1]}, {"atom": "O251", "bonds_angstrom": {"Al187": 1.795, "Al159": 1.838, "Al165": 2.015}, "bond_angles_degrees": [98.9, 108.0, 127.6]}], "end": [{"atom": "H271", "bonds_angstrom": {"O251": 0.967}}, {"atom": "O234", "bonds_angstrom": {"Al167": 1.724, "Al158": 1.765, "Al150": 1.783}, "bond_angles_degrees": [97.2, 125.5, 131.9]}, {"atom": "O251", "bonds_angstrom": {"H271": 0.967, "Al187": 1.858, "Al159": 1.88}, "bond_angles_degrees": [114.2, 118.1, 120.3]}]}, "near_atoms_in_HSE06_angstrom": {"start": {"H271": [-0.04, -0.22, -0.64], "O234": [-0.17, -1.18, -0.66], "O251": [0.0, 1.78, 1.07], "Al159": [-1.7, 1.19, 0.7], "Al158": [-0.66, -1.89, 1.04], "Al167": [1.53, -1.23, -1.68], "O249": [-1.27, -0.41, 1.86], "O201": [2.16, -1.24, -0.05], "O220": [1.02, 0.32, -2.35], "Al150": [-1.87, -1.56, -1.38], "O219": [-2.64, -0.16, -0.26], "Al187": [0.45, 1.2, 2.71], "O199": [-1.74, 0.01, -2.48], "O267": [0.79, -2.47, 1.84], "O71": [-2.26, 2.29, -0.69], "O236": [-1.93, -2.71, 0.19], "Al183": [-0.36, 0.64, -3.4], "O107": [3.23, 1.33, -0.69], "O86": [-2.67, 1.9, 1.99], "O270": [-1.43, -2.99, -2.43], "O213": [1.87, -2.54, -2.82], "O97": [1.06, 3.01, 3.0], "O200": [3.31, -0.53, -2.21], "Al165": [0.63, 3.69, 1.22], "O244": [-1.06, 4.32, 1.14], "Ga9": [0.05, 3.22, 4.78], "Al146": [1.62, -2.58, -4.97], "Al184": [-5.45, 0.59, -3.07], "O96": [-2.43, 2.7, 5.65]}, "top, those over 0.1 Å from the start": {"H271": [0.0, 0.0, 0.0], "O234": [-0.2, -1.0, -0.47], "O251": [-0.04, 1.15, 0.82], "Al159": [-1.81, 1.07, 0.68], "Al167": [1.29, -1.2, -1.51], "O249": [-1.47, -0.56, 1.95], "O219": [-2.73, -0.2, -0.28], "Al187": [0.51, 1.21, 2.54], "O270": [-1.32, -2.91, -2.42], "O213": [1.95, -2.43, -2.57], "O97": [1.12, 2.94, 2.57], "O200": [3.6, -0.31, -2.29], "Al165": [0.73, 4.07, 1.22], "Ga9": [-0.2, 3.0, 5.09], "Al146": [1.62, -2.56, -5.14], "Al184": [-5.6, 0.55, -3.02], "O96": [-2.15, 2.62, 5.67]}, "end, those over 0.1 Å from the start": {"H271": [0.69, 1.29, 0.22], "O234": [-0.27, -1.31, -0.65], "O251": [0.04, 1.45, 0.91], "Al159": [-1.77, 1.0, 0.64], "Al167": [1.23, -1.21, -1.5], "O249": [-1.38, -0.48, 1.83], "O201": [2.17, -1.09, -0.05], "O219": [-2.73, -0.23, -0.31], "Al187": [0.59, 1.31, 2.68], "O236": [-2.01, -2.78, 0.25], "O107": [3.16, 1.42, -0.65], "O213": [1.95, -2.43, -2.55], "O97": [1.16, 3.03, 2.68], "O200": [3.6, -0.31, -2.29], "Al165": [0.73, 4.11, 1.28], "Ga9": [-0.19, 3.06, 5.12], "Al146": [1.59, -2.56, -5.13], "Al184": [-5.62, 0.53, -3.0], "O96": [-2.14, 2.64, 5.68]}}, "run_times": ["r²SCAN relaxation in our DFT code (270 atoms): 71 s on 16 vCPUs (AMD EPYC).", "r²SCAN single point with a search for lower states in our DFT code, 4 runs (270 to 271 atoms): 122 to 142 s each on 16 vCPUs (AMD EPYC).", "sketches of the reaction's routes from a model of springs: 6 s on 2 vCPUs (AMD EPYC).", "searches for saddles and their ends with a learned potential, and not DFT (271 atoms): 54 s on one shared H100.", "r²SCAN single point in our DFT code, 3 runs (271 atoms): 37 to 51 s each on 16 vCPUs (AMD EPYC).", "r²SCAN relaxation of a reaction's end in our DFT code, 2 runs (271 atoms): 98 to 115 s each on 16 vCPUs (AMD EPYC).", "r²SCAN elastic band in our DFT code (271 atoms): 531 s on 16 vCPUs (AMD EPYC).", "HSE06 relaxation in our DFT code (270 atoms): 19 s on one H200.", "HSE06 single point with a search for lower states in our DFT code, 3 runs (270 to 271 atoms): 35 to 44 s each on one H200.", "HSE06 relaxation of a reaction's end in our DFT code (271 atoms): 287 s on 16 vCPUs (AMD EPYC).", "HSE06 relaxation of a reaction's end in our DFT code (271 atoms): 14 s on one H200.", "HSE06 elastic band in our DFT code (271 atoms): 77 s on one H200.", "HSE06 single point with a search for lower states in our DFT code (271 atoms): 42 s on one H100.", "HISS single point with a search for lower states in our DFT code, 3 runs (271 atoms): 51 to 60 s each on one H200.", "HISS single point with a search for lower states in our DFT code (270 atoms): 63 s on one H100.", "r²SCAN displacements of hydrogen in our DFT code, 3 runs (271 atoms): 140 to 145 s each on 16 vCPUs (AMD EPYC)."]}